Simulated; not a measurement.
{"property": "binding of a point defect to a dislocation", "host": "InP", "host_structure": "zinc-blende", "dislocation": "perfect 60° dislocation", "burgers_vector": "1/2⟨110⟩, 4.18 Å long", "line": "⟨110⟩", "glide_plane": "{111}", "core": "P core", "form": "glide set, with a 5/7 ring and a single period (rings as seen along the line)", "defect": "Ga in place of P", "series": ["Substitutes for P, and its vacancy, at the perfect 60° dislocation (P core) in InP, by defect", "Ga in place of P at the dislocations of InP, by dislocation"], "definition": "The defect's energy in the perfect crystal less that at its best place found at the core, each over the same cell without it, so that a positive value means attraction. The defect is defined by the atoms added and removed, and may take any shape. The main value has the Fermi level 63% of the way up each method's own gap, which is about as near to the middle as the clean cores stay neutral in HSE06, and on each side the charge that HSE06 makes stable there, among those found. The cores' own bands keep their filling.", "cell": "A periodic cell of 576 atoms, 16.7 Å long along the line, has two straight dislocations of opposite sign. Each lies 20 Å from the nearest other, and the cell was strained to cancel its mean stress, except along the line. They were begun undissociated, and the cell is too small for widely split partials. The two cores are chemically unlike, and can carry opposite charges, which shifts each one's electrostatic potential. One dislocation takes the defect.", "method": "Plane-wave PAW DFT in our DFT code, at 0 K, with no vibrations or spin–orbit coupling. Every run has a cutoff of 330 eV (the middle of its fade, and below the program's default for many elements) and Gaussian smearing of 0.01 eV. r²SCAN relaxed the structures, at its own lattice. The values in HSE06 and a dielectric-dependent r²SCAN hybrid (10.3% exact exchange, which is 1/ε∞ in r²SCAN) are single points on those. Each supercell's energy follows our DFT code's search for lower electronic states, magnetic ones included. The reference is a perfect supercell of 576 atoms with the same length along the line. Forces are under 0.02 eV/Å, at the k-point (¼, ¼, ¼). Charged cells have Kumagai and Oba's correction, with r²SCAN's static permittivity (a mean of 12.7), and the two cells are aligned by the potential at the atoms farthest from the cores. A charge counts only where our own test finds its carriers bound to the defect, and not spread through the cell or along a core. A carrier that only a hybrid's own relaxation would trap is missed.", "search": "At the core the learned potential PET-MAD made 57 relaxations, from unlike sites and from random leaps. At each charge of the main search another learned potential relaxed 37 starts. DFT relaxed 17 structures: the lowest of those and some sites picked for their strain or bonding, and at other charges its own lowest and some with a bond opened. The perfect crystal was searched likewise, with 11 in DFT.", "known_errors": "This kind of calculation missed its small check against measurements. In Si, r²SCAN binds neutral O 44% and neutral B 90% more strongly than measured, and neutral Au 53% more weakly, though measurements average over sites. A weaker check of sites, mostly against images of nitride alloys, passed with 9 of 10: in eight cases in GaN, AlN and diamond (four from one experiment) r²SCAN puts the solute on the observed side of the core, as its size alone would, and in GaN it picks the dislocation that gathers more Al, but not the one that gathers more Mg. Binding energies in other hosts, and the charge levels, are unchecked. In 15 repeats, a cell with 1.8 times the atoms changed r²SCAN's binding by 0.025 eV (3%) on average, and by up to 0.08 eV (20%) for a charged dopant in GaAs. In 5, a longer line changed it by 0.016 eV (1%) on average. In 29 random cases, two searches from different seeds, one twice as wide and neither with exchanges of atoms, gave main values within 0.05 eV in 25. For a vacancy and an interstitial in SiC they differed by 0.6 and 0.7 eV (19 and 66%). In 6 cases the energy at some charge differed by over 0.1 eV, so the other charges and the levels are less sure. On 67 bindings in 14 semiconductors, r²SCAN in VASP differed by 0.024 eV (2%) on average, and at most by 0.18 eV (43%), for Cu in InP. That leaves out five in which VASP ended in another spin state, and those in which it gave no value. In 58 tests of r²SCAN, PBEsol and RPBE on small cells, these settings gave forces within 0.5% of those at 600 eV with the default cores.", "doubts": ["A charged defect's binding here includes the electrostatic potential of a charged line, which depends on the distance to the other core, and in a real crystal on its screening."], "charge": {"at_the_core": 2, "in_the_perfect_crystal": -1}, "binding_energy_eV": {"r²SCAN": 2.43, "HSE06": 2.82, "dielectric-dependent r²SCAN hybrid": 2.45}, "agreement": "All find attraction. They span 0.39 eV, or 15% of their mean size.", "by_charge": {"+2": {"r²SCAN at the core": "2 P + 1 In at 2.28–2.64 Å, 0.0 μB", "r²SCAN in the perfect crystal": "4 In at 2.59–2.95 Å, 0.0 μB, and metastable, as freeing carriers to a band gains 0.26 eV"}, "+1": {"r²SCAN at the core": "2 P + 1 In at 2.29–2.63 Å, 1.0 μB", "r²SCAN in the perfect crystal": "4 In at 2.71 Å, 3.0 μB", "binding_eV": {"r²SCAN": 2.9, "HSE06": 3.11}}, "0": {"r²SCAN at the core": "2 P + 2 In at 2.29–2.71 Å, 0.0 μB", "r²SCAN in the perfect crystal": "4 In at 2.62–2.65 Å, 2.0 μB", "binding_eV": {"r²SCAN": 2.25, "HSE06": 2.46}}, "−1": {"r²SCAN at the core": "not calculated", "r²SCAN in the perfect crystal": "4 In at 2.56–2.58 Å, 1.0 μB"}, "−2": {"r²SCAN at the core": "leaves electrons in a band", "r²SCAN in the perfect crystal": "4 In at 2.51–2.52 Å, 0.0 μB"}}, "charge_levels": {"about": "Transitions between the charges that count, in eV above the perfect crystal's valence edge, so with no shallow, hydrogen-like ones. HSE06 has only the charges that r²SCAN makes stable, or nearly so, in or near its gap, at the core or in the crystal. The core's are given only within the window in which the clean core stays neutral, as judged by the clean array's bands and by opening or forming a bond to trap two carriers, with like trials of one.", "r²SCAN": {"crystal's_gap": 1.03, "in_the_perfect_crystal": {"+1/0": 0.26, "0/−1": 0.54, "−1/−2": 0.87}, "window": [0.53, 0.89], "at_the_core": {"+2/+1": 0.66}, "binding_eV_with_the_Fermi_level_at_the_window's_ends": [2.77, 1.91]}, "HSE06": {"crystal's_gap": 1.36, "in_the_perfect_crystal": {"+1/0": 0.52, "0/−1": 0.77, "−1/−2": 1.09}, "window": [0.81, 1.2], "at_the_core": {"+2/+1": 0.98}, "binding_eV_with_the_Fermi_level_at_the_window's_ends": [2.95, 1.92]}}, "by_place": {"about": "r²SCAN's binding at each unlike place that it relaxed, with the charge 0 there and in the perfect crystal.", "columns": ["x from the core's middle (Å)", "y", "the clean site's volume (% over the crystal's)", "nearest atoms", "binding (eV)"], "rows": [[1.0, -0.1, 1.0, "2 P + 2 In at 2.29–2.71 Å, with 0 μB, for 2 in the crystal", 2.25], [-0.2, -0.2, -9.4, "2 P + 2 In at 2.31–2.63 Å, with 0 μB, for 2 in the crystal", 2.14], [-1.1, 3.6, 6.7, "4 In at 2.58–2.79 Å, with 0 μB, for 2 in the crystal", 0.64], [11.0, 10.4, -0.1, "4 In at 2.57–2.68 Å, with 0 μB, for 2 in the crystal", -0.01, "between the dislocations"]]}, "structures_in_r²SCAN": {"about": "Of the main states. Atoms are given in Å from the guest, with z along the line, and at the core y normal to {111}. The crystal's nearest neighbours are 2.56 Å apart. A Löwdin charge depends on its basis, and suits only a comparison of the two places.", "clean_core": {"period_ang": 4.18, "in_8.35_ang_of_line": {"rings_of_3_4_5_or_7_atoms": {"5": 2, "7": 6}, "atoms_without_their_four_usual_neighbours": {"P bonded to 2 In and 1 P": 2, "P bonded to 3 In and 1 P": 2}}, "shortest_and_longest_bonds_ang": {"In–P": [2.49, 2.72], "P–P": [2.21, 2.21]}, "least_and_greatest_bond_angle_deg": [83, 136]}, "at_the_core": {"ang_from_the_core's_middle": 0.9, "side": "level with its middle", "clean_site's_Voronoi_volume_percent_over_the_crystal's": 1.0, "clean_site's_neighbours": {"In": 2, "P": 1}, "electron's_potential_energy_at_the_clean_site_over_the_far_atoms'_eV": 0.26, "nearest_atoms": "2 P + 1 In at 2.28–2.64 Å", "ang_off_its_site": 1.91, "host_atoms_that_moved_over_0.3_bonds": 0, "Lowdin_charge_e": 0.09, "moment_added_to_the_cell_muB": 0.0, "charge_correction_eV": 0.23, "atoms": ["Ga 0.00 0.00 0.00", "P -2.19 -0.15 0.62", "P 0.08 -0.17 -2.38", "In 2.28 0.76 1.09", "In 0.69 -2.68 -2.15", "In -3.16 1.00 -1.42", "In 0.78 -2.98 2.12", "P 3.64 0.05 -0.95", "In -2.68 -2.64 0.32", "P -1.93 -0.16 -3.32", "P 1.74 3.34 0.94", "P 1.91 -3.41 -0.06", "In 2.33 0.90 -3.10", "In -2.78 0.97 2.82", "P -2.23 3.43 -1.33", "P -1.59 -3.60 -1.74", "In 0.38 4.16 -1.18", "P -1.61 -3.46 2.44"]}, "in_the_perfect_crystal": {"nearest_atoms": "4 In at 2.56–2.58 Å", "ang_off_its_site": 0.01, "host_atoms_that_moved_over_0.3_bonds": 0, "Lowdin_charge_e": -0.45, "moment_added_to_the_cell_muB": 1.0, "guest's_Hirshfeld_moment_muB": 0.24, "charge_correction_eV": 0.05, "atoms": ["Ga 0.00 0.00 0.00", "In 2.43 0.81 0.11", "In 0.05 -2.56 -0.11", "In -1.21 0.98 2.05", "In -1.32 0.81 -2.05", "P -0.02 0.03 4.16", "P -0.04 0.01 -4.16", "P 1.20 -3.42 2.05", "P 3.62 0.01 -2.05", "P 2.43 3.40 0.02", "P -2.40 -3.42 -0.02", "P -1.24 3.40 -2.09", "P -3.62 0.03 2.09", "P 3.70 0.00 2.16", "P 1.24 -3.49 -2.16", "P -3.73 -0.01 -2.13", "P -1.24 3.52 2.13"]}}, "run_times": ["r²SCAN relaxation of the host alone in the dipole's cell, with a search for lower electronic states, in our DFT code (576 atoms): 53 s on one H200.", "a search of a defect's sites and shapes, with the learned potential PET-MAD, 2 runs (576 atoms): 171 to 273 s each on 16 vCPUs (AMD EPYC).", "r²SCAN relaxation of the defect in the dipole's cell, with a search for lower electronic states, in our DFT code, 17 runs (576 atoms): 55 to 254 s each on one H100.", "relaxations with a learned potential, and not DFT, 9 runs (576 atoms): 3 to 11 s each on one shared H100.", "r²SCAN relaxation of the host after the guest has left, in the dipole's cell, with a search for lower electronic states, in our DFT code, 7 runs (576 atoms): 51 to 75 s each on one H100.", "HSE06 single point of the defect in the dipole's cell, with a search for lower electronic states, in our DFT code, 3 runs (576 atoms): 124 to 126 s each on one H100.", "HSE06 single point of the host alone in the dipole's cell, with a search for lower electronic states, in our DFT code (576 atoms): 116 s on one H100.", "r²SCAN relaxation of carriers that the clean core traps, in the dipole's cell, with a search for lower electronic states, in our DFT code (576 atoms): 379 s on one H200.", "HSE06 single point of carriers that the clean core traps, in the dipole's cell, with a search for lower electronic states, in our DFT code (576 atoms): 240 s on one H200.", "r²SCAN relaxation of carriers that the clean core traps, in the dipole's cell, with a search for lower electronic states, in our DFT code, 7 runs (576 atoms): 55 to 415 s each on one H100.", "HSE06 single point of carriers that the clean core traps, in the dipole's cell, with a search for lower electronic states, in our DFT code, 2 runs (576 atoms): 127 to 142 s each on one H100.", "dielectric-dependent r²SCAN hybrid single point of the defect in the dipole's cell, with a search for lower electronic states, in our DFT code (576 atoms): 161 s on one H100.", "dielectric-dependent r²SCAN hybrid single point of the host alone in the dipole's cell, with a search for lower electronic states, in our DFT code (576 atoms): 153 s on one H100.", "r²SCAN relaxation of the host alone in the perfect supercell, with a search for lower electronic states, in our DFT code (576 atoms): 46 s on one H100.", "r²SCAN relaxation of the defect in the perfect supercell, with a search for lower electronic states, in our DFT code, 8 runs (576 atoms): 74 to 721 s each on one H200.", "r²SCAN relaxation of the defect in the perfect supercell, with a search for lower electronic states, in our DFT code, 3 runs (576 atoms): 51 to 650 s each on one H100.", "HSE06 single point of the defect in the perfect supercell, with a search for lower electronic states, in our DFT code, 4 runs (576 atoms): 110 to 261 s each on one H200.", "HSE06 single point of the host alone in the perfect supercell, with a search for lower electronic states, in our DFT code (576 atoms): 111 s on one H200.", "HSE06 single point of the defect in the perfect supercell, with a search for lower electronic states, in our DFT code (576 atoms): 135 s on one H100.", "dielectric-dependent r²SCAN hybrid single point of the defect in the perfect supercell, with a search for lower electronic states, in our DFT code (576 atoms): 190 s on one H100.", "dielectric-dependent r²SCAN hybrid single point of the host alone in the perfect supercell, with a search for lower electronic states, in our DFT code (576 atoms): 148 s on one H200."]}